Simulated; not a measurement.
{"formula": "PdAuGa2", "space_group": "P2_1/m", "property": "optical response and colour of a metal", "method": {"name": "r²SCAN", "program": "dft", "known_error": "In our tests on 21 metals, its reflectance near 633 nm missed the measured one by 4 percentage points in the median, but by 19 to 28 in copper, TiN and AuAl₂, and in an earlier test by 38 in VN."}, "notes": ["The spectrum is that of independent particles, without local fields or spin–orbit coupling. The free electrons' damping isn't calculated, but taken as 0.1 eV. The transitions between bands are smeared by 0.1 eV, and their lifetimes, which would smooth peaks and dips, are left out.", "A reflectance is a flat surface's at normal incidence, and the colour is that of its mirror reflection in daylight. They and ε are means over polarisations. The film is free-standing and has that mean ε, and the sunlight is AM1.5G. The sphere is far smaller than the wavelength, and a value for a range is a mean over photon energy.", "r²SCAN puts the filled d bands of Au too high, so any transitions from them begin too low, in a true metal by some tenths of an eV.", "The lowest plasmon is taken as the first energy at which ε₁ rises through zero with an ε₂ under 2, or under 5 if that zero is sharp. The strongest peak of energy loss can lie far higher. Over 8 eV ε₁ often grazes zero, so the plasmon can be many eV wide, and another zero could have counted. Its energy hasn't been tested against measurement."], "structure": {"cell": {"a": 4.45, "b": 4.888, "c": 5.877, "beta": 90.72}, "sites": [["Pd", "2e", 0.1248, 0.25, 0.3726], ["Au", "2e", 0.1284, 0.25, 0.8714], ["Ga", "2e", 0.6136, 0.25, 0.1354], ["Ga", "2e", 0.6248, 0.25, 0.6128]], "relaxed_in": "r²SCAN", "starting_structure": "a calculated one from the Alexandria database"}, "values": {"unscreened_plasma_energy_of_free_electrons_eV": 6.35, "least_unscreened_plasma_energy_over_polarisations_eV": 6.04, "polarisation_of_plasmon_and_onset": "in the direction in which the crystal conducts best", "lowest_plasmon_eV": 14.56, "interband_onset_eV": null, "reflectance_percent": {"450 nm": 61, "550 nm": 69, "633 nm": 68, "650 nm": 67}, "permittivity_at_633_nm": {"ε1": -12, "ε2": 29}, "interband_ε2": {"0.5 eV": 60, "0.75 eV": 39, "1 eV": 31, "1.25 eV": 23, "1.5 eV": 27, "2 eV": 28, "3 eV": 11, "5 eV": 7.3}, "plasmonic_quality_−ε1/ε2_at_633_nm": 0.41, "colour_CIELAB": {"L*": 86, "a*": -2, "b*": 6, "C*": 6}, "sunlight_absorbed_by_an_opaque_piece_percent": 32, "daylight_through_a_10_nm_film_percent": 18, "width_of_hyperbolic_range_eV": 0.0, "absorption_of_a_small_sphere_in_water_um2_per_um3": {"400 to 700 nm": 15, "700 to 1350 nm": 4.4}, "mean_interband_ε2_from_800_to_2500_nm": 33}, "ground_state": {"method": "r²SCAN", "program": "dft", "energy_above_hull_meV_per_atom": 102, "magnetic_order": "none"}, "notes_on_the_results": {"notes": ["The free electrons' plasma energy is 6.35 eV (6.8 nearly perpendicular to the bc plane, 6.2 along b and 6.0 at 8° from c). The plasmon is given for light polarised in the direction in which the crystal conducts best. With the transitions between bands, the lowest plasmon lies at 14.56 eV, where that polarisation's ε₁ rises through zero and ε₂, with the free electrons' part, is 1.3.", "Up to 8 eV, the mean ε₂ of the transitions between bands has a local peak of 32 at 1.8 eV. For light polarised in the direction in which the crystal conducts best, the ε₂ of the transitions between bands is already over 1 at 0.3 eV, the lowest energy that is looked at, so no onset is given. A clear window, in which it stays under 1 just above the plasmon, is looked for only where the plasmon lies under 5 eV.", "At 633 nm, depending on the polarisation, the reflectance runs from 64 to 70%, a contrast of 6 points.", "The absorption of a small sphere of it in water has no strong, clear peak between 0.5 and 5 eV, but rises to 73 μm² per μm³ by 5 eV. The sphere's plasmon needs ε₁ near −3.5 and a small ε₂.", "From 1.33 eV to 1.75 eV, ε₁ is negative for one polarisation and positive for another. But to count as hyperbolic it has to be larger in size than ε₂ in both, and no such range is 0.05 eV wide. Within that stretch it comes nearest at 1.48 eV, where ε is −14 + 27i along a and 2.6 + 33i along c."]}, "run_times": {"this_property": ["r²SCAN single point with independent-particle optics (8 atoms, 490 k-points, 245-point k-mesh for the optics, 113 bands, k·p interpolation between the k-points): 2.8 min on 4 vCPUs (Intel Xeon)."]}}